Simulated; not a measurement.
{"formula": "Mg7Pd2In2", "space_group": "Immm", "property": "relaxed structure and formation energy", "method": {"name": "r²SCAN", "program": "dft", "known_error": "On alloys and other crystals with few anions or none in our tests, it missed measured formation enthalpies by 0.05 eV per atom and volumes by 1.5% on average. Its competing phases and elements may have used any of our builds. Put on one zero, their energies agreed within 0.13 meV per atom in nine of ten, but about one magnetic run in fifty ended in another state."}, "notes": ["A learned potential took the relaxation's first steps, and DFT finished it. No distortion of lower symmetry was looked for, except any that an order of spins or orbitals brings, so the crystal may be unstable against one.", "The hull is built from a list of measured and predicted phases of these elements, in the same method. Most of those were relaxed by a learned potential and then loosely by DFT, which in a few left the potential's cell as it was.", "In our tests the cohesive energies of 22 transition metals missed by 0.4 eV per atom on average, and a compound carries its elements' errors in proportion.", "The states at the Fermi level are averaged over about 0.1 eV.", "A label such as Mg1 counts that element's sites, in the structure's order.", "The formation energy is relative to hcp Mg, fcc Pd (ferromagnetic in r²SCAN, unlike the real metal; the moments lower that metal by about 10 meV per Pd atom) and tetragonal In.", "Our list of phases has no other structure of this formula, so none was compared."], "values": {"formation_energy_eV_per_atom": -0.329, "energy_above_hull_meV_per_atom": 36, "cohesive_energy_eV_per_atom": 2.6, "band_gap_eV": 0.0, "states_at_fermi_level_per_eV_per_atom": 0.28, "unenhanced_sommerfeld_coefficient_mJ_per_K2_per_mol_of_atoms": 0.67, "density_g_per_cm3": 4.61, "volume_Å3_per_atom": 20.08, "magnetic_order": "none", "dimensions_of_bonding": 3, "is_polar": false, "nearest_neighbours_Å": {"Mg–Pd": 2.71, "Mg–Mg": 2.83, "Pd–In": 2.87}, "neighbours": {"Mg1": "8 Mg (4 at 2.83 and 4 at 2.90 Å) and 4 Pd at 3.13 Å [distorted cuboctahedron]", "Mg2": "2 Pd at 2.71 Å, 9 Mg (4 at 2.83 to 2.96 and 5 at 3.34 to 3.35 Å) and 2 In at 3.09 Å", "Mg3": "2 Pd at 2.78 Å, 7 Mg at 2.90 to 3.35 Å and 3 In (2 at 3.09 and 1 at 3.29 Å)", "Pd": "8 Mg (2 at 2.71, 4 at 2.78 and 2 at 3.13 Å) and 2 In at 2.87 Å", "In": "2 Pd at 2.87 Å, 8 Mg (6 at 3.09 and 2 at 3.29 Å) and 1 In at 3.17 Å"}, "lowest_mixture_of_other_formulas": [{"formula": "Mg6PdIn2", "space_group": "P-62m", "share_of_atoms": 0.614, "formation_energy_eV_per_atom": -0.283, "structure_is_from": "OQMD"}, {"formula": "Mg2Pd", "space_group": "Fd-3m", "share_of_atoms": 0.204, "formation_energy_eV_per_atom": -0.528, "structure_is_from": "the Materials Project"}, {"formula": "Mg2PdIn", "space_group": "P4/mmm", "share_of_atoms": 0.182, "formation_energy_eV_per_atom": -0.461, "structure_is_from": "Alexandria"}], "energy_above_that_mixture_meV_per_atom": 36}, "structure": {"cell": {"a": 4.572, "b": 9.047, "c": 10.68}, "sites": [["Mg", "2a", 0, 0, 0], ["Mg", "4j", 0.5, 0, 0.1566], ["Mg", "8l", 0, 0.2702, 0.1455], ["Pd", "4h", 0, 0.2643, 0.5], ["In", "4i", 0, 0, 0.3514]], "relaxed_in": "r²SCAN", "before_relaxation": {"source": "a calculated one from the Alexandria database", "space_group": "Immm", "cell": {"a": 4.544, "b": 9.106, "c": 10.947}, "sites": [["Mg", "2a", 0, 0, 0], ["Mg", "4j", 0.5, 0, 0.1603], ["Mg", "8l", 0, 0.2704, 0.1438], ["Pd", "4h", 0, 0.2696, 0.5], ["In", "4i", 0, 0, 0.3528]]}}, "notes_on_the_results": {"notes": ["No moments survive from a start with parallel spins."]}, "run_times": {"relaxation_and_ground_state": ["The learned potential PET-MAD, first guess at the structure, which DFT may not use (11 atoms): 11 s on 4 vCPUs (AMD EPYC).", "r²SCAN single point, 4 runs (11 atoms): from 8 s (144 k-points, light settings) to 22 s (432 k-points) on 4 vCPUs (AMD EPYC), summing to 59 s.", "r²SCAN relaxation, 2 runs (11 atoms): 12 s (192 k-points, 9 steps) and 15 s (432 k-points, 5 steps) on 16 vCPUs (AMD EPYC).", "r²SCAN single point with band energies (11 atoms, 288 k-points, bands at 193 k-points): 13 s on 16 vCPUs (AMD EPYC).", "Together these used 15 vCPU-minutes."]}}